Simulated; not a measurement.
{"formula": "C18H10Cl4N2", "space_group": "P-1", "property": "effective masses", "method": {"name": "r²SCAN+rVV10 without spin–orbit coupling or phonons, as the bare bands' conductivity masses, averaged over each edge's carriers at 300 K", "program": "The DFT code and BoltzTraP2 26.3.1"}, "notes": ["A carrier's mass is the harmonic mean over directions.", "The distance to the next band is the least at one k-point, among the states within 0.1 eV of the edge.", "A density-of-states mass gives the effective density of states at 300 K, and can lie under the conductivity mass where a band isn't parabolic.", "Values are capped at 50 mₑ. A heavier mass is only rough, and the interpolation's noise can make it far too light.", "Coordinates of k are in the reciprocal axes of the conventional cell.", "The remaining notes are on the crystal's structure and ground state.", "In a crystal of molecules, the gap in r²SCAN+rVV10 was typically 35 to 45% narrower than by G₀W₀ in our tests."], "caution": "Some of these results are doubtful; see the notes after them.", "structure": {"cell": {"a": 4.866, "b": 12.521, "c": 13.035, "alpha": 84.37, "beta": 88.43, "gamma": 83.02}, "sites": [["C", "2i", 0.0111, 0.3493, 0.4056], ["C", "2i", 0.0186, 0.9426, 0.6244], ["C", "2i", 0.0696, 0.2462, 0.3689], ["C", "2i", 0.0815, 0.8393, 0.5888], ["C", "2i", 0.1845, 0.039, 0.3021], ["C", "2i", 0.1887, 0.6327, 0.5196], ["C", "2i", 0.2449, 0.0721, 0.0338], ["C", "2i", 0.2755, 0.2249, 0.2927], ["C", "2i", 0.2812, 0.2714, 0.8285], ["C", "2i", 0.2881, 0.8176, 0.5128], ["C", "2i", 0.297, 0.1994, 0.9174], ["C", "2i", 0.3331, 0.1234, 0.2595], ["C", "2i", 0.3407, 0.7167, 0.4789], ["C", "2i", 0.378, 0.6989, 0.0053], ["C", "2i", 0.3997, 0.6261, 0.0936], ["C", "2i", 0.4302, 0.3597, 0.824], ["C", "2i", 0.4677, 0.214, -0.0002], ["C", "2i", 0.4523, 0.8984, 0.8235], ["H", "2i", 0.127, 0.4137, 0.373], ["H", "2i", 0.1326, 1.0078, 0.5923], ["H", "2i", 0.1768, 0.0012, 0.0766], ["H", "2i", 0.2315, 0.9589, 0.276], ["H", "2i", 0.2314, 0.5536, 0.4914], ["H", "2i", 0.2793, 0.8524, 0.8175], ["H", "2i", 0.3913, 0.2901, 0.2614], ["H", "2i", 0.4061, 0.8822, 0.4823], ["H", "2i", 0.3702, 0.9838, 0.8188], ["H", "2i", 0.5011, 0.7008, 0.4213], ["N", "2i", 0.1604, 0.1104, 0.941], ["N", "2i", 0.4309, 0.1296, 0.0731], ["Cl", "2i", 0.0765, 0.2497, 0.729], ["Cl", "2i", 0.1694, 0.6795, 0.9059], ["Cl", "2i", 0.2148, 0.5176, 0.1021], ["Cl", "2i", 0.3998, 0.455, 0.7196]], "relaxed_in": "r²SCAN+rVV10", "starting_structure": "a measured one from the Crystallography Open Database"}, "values": {"electron_mass_mₑ": 3.0, "electron_masses_by_direction_mₑ": {"along a": 1.1, "along c": 26, "normal to the ac plane": "over 50"}, "electron_density_of_states_mass_mₑ": 5.3, "effective_density_of_conduction_states_at_300_K_per_cm3": 3.1e+20, "conduction_bottom_at": "Γ", "distance_to_the_next_conduction_band_eV": 0.0, "hole_mass_mₑ": 13, "hole_masses_by_direction_mₑ": {"at 6° from [11−1]": 8.4, "at 11° from the normal to the bc plane": 9.3, "at 7° from [011]": "over 50"}, "hole_density_of_states_mass_mₑ": 9.9, "effective_density_of_valence_states_at_300_K_per_cm3": 7.8e+20, "valence_top_at": "zone-boundary point k = (0.5, 0.5, 0.5)", "distance_to_the_next_valence_band_eV": 0.0}, "ground_state": {"method": "r²SCAN+rVV10", "program": "dft", "energy_above_hull_meV_per_atom": 303, "magnetic_order": "none"}, "notes_on_the_results": {"notes": ["Electrons, whose edge lies at Γ: 1.06 mₑ along a, 26.1 along c and 150 normal to the ac plane, with a harmonic mean of 3.04. Their density-of-states mass, with all bands and valleys, is 5.29 mₑ. At the edge's own wavevector, the next band lies 0.05 eV higher. Among the states within 0.1 eV of the edge, that vertical distance falls to zero.", "Holes, whose edge lies at the zone-boundary point k = (0.5, 0.5, 0.5): 8.42 mₑ at 6° from [11−1], 9.32 at 11° from the normal to the bc plane and 190 at 7° from [011], with a harmonic mean of 13.0. Their density-of-states mass, with all bands and valleys, is 9.90 mₑ. At the edge's own wavevector, the next band lies 0.10 eV lower. Among the states within 0.1 eV of the edge, that vertical distance falls to zero.", "HSE06 puts the valence top at Γ, so the holes' masses may differ from these."], "on_the_method": {"known_error": "We have no test on crystals of molecules or on bands as narrow as its electrons' and holes', whose masses depend strongly on the functional, and whose real carriers often hop as small polarons."}}, "run_times": {"this_property": ["r²SCAN+rVV10 single point with band energies, 5 runs (68 atoms, 16 k-points): from 31 s (bands at 41 k-points) to 2.1 min (bands at 320 k-points) on 16 vCPUs, summing to 6.8 min.", "BoltzTraP2, band interpolation and Boltzmann transport (68 atoms, 10 bands, 553 irreducible k-points): 7 s on 4 vCPUs (AMD EPYC).", "Together these used 1.8 vCPU-hours."]}}